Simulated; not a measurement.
{"formula": "ZrTa5Nb4", "space_group": "P4/mmm", "property": "orbital make-up of the electronic states", "method": {"name": "r²SCAN, with Löwdin's projections of the states", "program": "our DFT code", "known_error": "In our tests on 61 crystals, our DFT code and VASP agreed within 0.05 eV on a centre and 1 point on a share nine times in ten, but another choice of orbitals often changes a share by 10 to 60% of itself, and typically moves a centre by 0.1 eV, or by 0.3 for an early metal's d and 0.7 for a metal's p."}, "notes": ["Our DFT code projects the states on free atoms' orbitals, made orthogonal by Löwdin's method, and our own script averages over energy, so counts and shares are approximate.", "A shell's centre is the mean energy of the middle 80% of its filled states, over all its element's atoms, and its marks are the means around their 10% and 90% points. Its count includes its share of the bonds, so a formally empty shell has one too.", "Energies are from the Fermi level, and states are counted down to −17 eV. A shell may have gaps between its marks, so its centre is a mean and needn't be a level. Weight in a distant band can pull a mark far out, and the centre too.", "Densities of states are of both spins, and are converged to about 5%, except beside narrow peaks and in dips. Those at the Fermi level are averaged over about 0.1 eV, so beside a steep edge they take in its tail.", "The rest of the states lies in shells that aren't named, such as most elements' outer s, or in no orbital, as between the atoms. Most metals' empty p shells aren't projected on, so their neighbours' counts and shares take in part of that weight.", "These states are calculated without spin–orbit coupling, which would split Ta 5d."], "structure": {"cell": {"a": 3.316, "c": 16.859}, "sites": [["Zr", "1a", 0, 0, 0], ["Ta", "1d", 0.5, 0.5, 0.5], ["Ta", "2h", 0.5, 0.5, 0.1143], ["Ta", "2h", 0.5, 0.5, 0.3039], ["Nb", "2g", 0, 0, 0.206], ["Nb", "2g", 0, 0, 0.4027]], "relaxed_in": "r²SCAN", "starting_structure": "a calculated one from the Alexandria database"}, "values": {"filled_shells": {"Zr 4d": {"electrons_per_atom": 3.1, "centre_eV": -1.48, "lower_mark_eV": -3.4, "upper_mark_eV": -0.2}, "Ta 5d": {"electrons_per_atom": 3.9, "centre_eV": -1.62, "lower_mark_eV": -3.4, "upper_mark_eV": -0.3}, "Nb 4d": {"electrons_per_atom": 4.3, "centre_eV": -1.72, "lower_mark_eV": -3.6, "upper_mark_eV": -0.3}}, "states_at_the_fermi_level_per_eV_per_atom": 1.29, "mean_states_per_eV_per_atom_in_ranges_from_the_fermi_level": {"−1.5 to 0 eV": 1.5, "−0.3 to 0 eV": 1.58, "0 to 0.3 eV": 1.23, "0 to 1.5 eV": 0.68}, "shares_at_the_fermi_level_percent": {"Ta 5d": 43, "Nb 4d": 34, "Zr 4d": 9, "the rest": 15}, "states_at_the_fermi_level_per_eV_per_atom_of_its_element": {"Zr 4d": 1.16, "Ta 5d": 1.1, "Nb 4d": 1.09}}, "ground_state": {"method": "r²SCAN", "program": "our DFT code", "energy_above_hull_meV_per_atom": 49, "magnetic_order": "none"}, "notes_on_the_results": {"notes": ["Within 1.5 eV of the Fermi level the density of states, per eV and atom and averaged over about 0.1 eV, is highest (1.97) at the lower end of that range. Within 1.5 eV of the Fermi level it is lowest (0.27) at +1.40 eV."]}, "run_times": {"this_property": ["Our DFT code, r²SCAN single point with density of states (10 atoms, 363 k-points, 1,600-point k-mesh for the density of states): 19 s on 16 vCPUs (AMD EPYC)."]}}